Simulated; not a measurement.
{"formula": "La2O3", "space_group": "P-3m1", "property": "point defect", "of": {"defect": "C on O's site", "site": ["O", "1a", 0, 0, 0]}, "method": {"name": "HSE06 supercell at one k-point, with the atoms held where r²SCAN left them after a search in PBEsol, and corrected for its size", "program": "VASP 6.6.1, with our DFT code for the band gap and the permittivities, and pydefect 0.10.1 for the correction", "known_error": "Only two deep acceptors' levels were checked, which were 0.06 and 0.13 eV deeper than measured."}, "notes": ["The remaining notes are on the crystal's structure and ground state.", "The gap in r²SCAN is typically 20 to 30% too narrow, by our tests."], "caution": "Some of these results are doubtful; see the notes after them.", "values": {"host_band_gap_eV": 5.29, "stable_charges": [4, 2, 0, -1, -2], "further_charges_may_be_stable": true, "transition_levels": [{"charges": "+4/+2", "above_valence_band_eV": 2.62, "below_conduction_band_eV": 2.66}, {"charges": "+2/0", "above_valence_band_eV": 3.0, "below_conduction_band_eV": 2.29}, {"charges": "0/-1", "above_valence_band_eV": 3.03, "below_conduction_band_eV": 2.25}, {"charges": "-1/-2", "above_valence_band_eV": 3.65, "below_conduction_band_eV": 1.64}]}, "structure": {"cell": {"a": 3.935, "c": 6.126}, "sites": [["La", "2d", "1/3", "2/3", 0.2461], ["O", "1a", 0, 0, 0], ["O", "2d", "1/3", "2/3", 0.6461]], "relaxed_in": "r²SCAN", "starting_structure": "a calculated one from the Materials Project"}, "ground_state": {"method": "r²SCAN", "program": "our DFT code", "energy_above_hull_meV_per_atom": 0, "magnetic_order": "none"}, "notes_on_the_results": {"notes": ["Charges from +4 to −2 were calculated, in a supercell of 60 atoms whose images lie 10.0 Å apart. There, at one mean-value k-point, away from Γ, VASP relaxed 21 defect structures with PBEsol, and then, with r²SCAN, the best at each charge that the defect held. A relaxation stops, often at its first step in the second functional, once it is predicted to gain under 4 meV more in the first or 8 meV in the second, and that gain is counted. One that runs out of steps may have up to 50 meV left. The size correction (after Kumagai and Oba) uses a static permittivity of 26 to 27 by axis. Of two sites it is on the one that is lowest at a charge of −2, by 0.17 eV in PBEsol. Its other charges were started only there, and on another site its levels may differ.", "VASP then ran HSE06 on seven of the defect's structures and on the perfect cell, with the atoms held. Those are the states that were stable in r²SCAN or might become so, and the hybrid hasn't tested any other charge. The valence-band top is the perfect cell's highest level, moved by r²SCAN's step from its k-point to the true top, and the gap of 5.3 eV is HSE06's by our DFT code.", "As the Fermi level rises through the gap, the defect's charge goes from +4 to +2, then 0, then −1, then −2. (+4/+2) lies 2.62 eV above the valence-band top and 2.66 eV below the conduction-band bottom. It takes more than one electron at once (negative U), and there the charge +3 lies 0.11 eV higher. (+2/0) lies 3.00 eV above the valence-band top and 2.29 eV below the conduction-band bottom. It takes more than one electron at once, but there the charge +1 lies 0.06 eV higher, so near that a negative U isn't shown. (0/−1) lies 3.03 eV above the valence-band top and 2.25 eV below the conduction-band bottom. (−1/−2) lies 3.65 eV above the valence-band top and 1.64 eV below the conduction-band bottom.", "Counting from the valence-band top, the study from r²SCAN's energies, in the same gap, has (+4/+2) at 2.45 eV; (+2/0) at 2.87 eV; (0/−1) at 3.00 eV; (−1/−2) at 3.65 eV.", "At a charge of −2, it has 6 La at 2.68 Å and 6 O at 3.23 Å, where O had 6 La at 2.73 Å and 6 O at 3.14 Å. At a charge of −1, with one unpaired electron and 69% of the atoms' spin on one C, it has 6 La at 2.73 Å and 6 O at 3.19 Å, where O had 6 La at 2.73 Å and 6 O at 3.14 Å. At a charge of 0, with two unpaired electrons and 71% of the atoms' spin on one C, it has 6 La at 2.77 to 2.80 Å and 6 O at 3.12 to 3.18 Å, where O had 6 La at 2.73 Å and 6 O at 3.14 Å. At a charge of +2, with two unpaired electrons and 56% of the atoms' spin on one C, it has 6 O at 1.33 to 3.16 Å and 5 La at 2.79 to 2.90 Å, where O had 6 La at 2.73 Å and 6 O at 3.14 Å, and one O atom has moved 1.9 Å towards the defect's site. At a charge of +4, it has 6 O at 1.31 to 3.34 Å and 3 La at 2.74 to 2.92 Å, where O had 6 La at 2.73 Å and 6 O at 3.14 Å, and lies 0.4 Å off the site, and 2 O atoms have moved 1.7 to 1.8 Å towards the defect's site.", "Much of the conduction-band bottom lies on La, whose 4f levels r²SCAN misplaces, so the defect's levels are less sure than usual.", "No charge more positive than +4 was calculated, though it may reach one, so a level may be missing. Each charge's spin was chosen in PBEsol, at a k-point that splits degenerate levels, so a higher one may be the true one. Only the nearest neighbours are listed, so longer bonds may be left out.", "HSE06 often makes so wide a gap too narrow, by a few tenths of an eV or, in the widest, by over 2 eV, so levels may lie further from one edge or both than is given, and one just inside the true gap may be missed."]}, "run_times": {"this_property": ["Our DFT code, r²SCAN single point (5 atoms, 144 k-points): 3 s on 4 vCPUs (Intel Xeon).", "Our DFT code, HSE06 single point with band energies (5 atoms, 75 k-points, bands at 5 k-points): 24 s on 16 vCPUs (AMD EPYC).", "Our DFT code, r²SCAN single point with band energies (5 atoms, 288 k-points, bands at 4 k-points): 7 s on 4 vCPUs (AMD EPYC).", "Our DFT code, r²SCAN DFPT Γ-point phonons, permittivity and Born charges with their ground state (5 atoms, 144 k-points): 1.7 min on 4 vCPUs (AMD EPYC).", "pydefect, finite-size charge corrections, 29 runs: 2 to 3 s each on 4 vCPUs (AMD EPYC), summing to 65 s.", "Its runs, timed or not, include those on the perfect crystal, and the semilocal search for the defect's structures."]}}